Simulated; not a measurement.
{"conductor": "Ta (bcc)", "grain_boundary": "asymmetric 33.6° boundary (-2 -13 5)/(-3 -3 2) (Σ33)", "series": ["Asymmetric high-angle grain boundaries in Ta (bcc)", "The asymmetric 33.6° boundary (-2 -13 5)/(-3 -3 2) (Σ33) in cubic conductors"], "method_of_the_energies": "Plane-wave PAW DFT in our DFT code, at 0 K, without vibrations or spin–orbit coupling. The periodic cell has 276 atoms, and two boundaries about 16 Å apart, which an inversion makes alike. r²SCAN relaxed its atoms (to 0.015 eV/Å, on a coarser mesh, and without the program's test for saddles) and its third vector. The energies are single points on a mesh of 14 k-points in the whole zone, in a single layer along the normal, with a Gaussian smearing of 0.15 eV extrapolated to none, and with the search for lower electronic states on. Those in PBEsol and RPBE are on r²SCAN's structures, scaled evenly to each method's own bulk volume. The plane waves fade out smoothly around 450 eV in r²SCAN, 450 eV in PBEsol and 450 eV in RPBE. The boundary's energy is the excess over the perfect crystal, on the same k-points in the plane, so that much of their error cancels.", "method_of_the_resistance": "Landauer transmission at zero bias between two semi-infinite perfect crystals, from plane-wave PAW DFT in our DFT code, in r²SCAN, PBEsol, LAK (the meta-GGA of Lebeda, Aschebrock and Kümmel) and PBEsol+SOC (with spin–orbit coupling), all on one structure. The junction's potential comes from a slab of 396 atoms, with about 15 Å or more of each crystal, k-points that span 38 Å or more, a Gaussian smearing of 0.1 eV and no search for lower electronic states. Each crystal's potential comes from a bulk run of its own. The plane waves fade out smoothly around 330 eV in r²SCAN, 300 eV in PBEsol, 570 eV in LAK and 300 eV in PBEsol+SOC. The conductance per area, G, is averaged over the electrons' energies at 300 K, with the atoms at rest, and is summed over 42 inequivalent k-points in r²SCAN, on a fixed mesh of 10×8. With G₁ and G₂ the perfect crystals' ballistic conductances, the specific resistance is 1/G − (1/G₁ + 1/G₂)/2, a formula that takes the arriving electrons' directions to be randomised. 1 fΩ m² is 10⁻¹⁵ Ω m². The junction is one boundary of the periodic cell, cut midway to the next on each side, and not relaxed again. The program's second, refined self-consistent run was left out.", "structure_found_by": "Learned potentials only proposed the structures. 2 independent searches, and one more from their best, made 1,536 trials on the learned NEP89 and PET-MAD-XS, many with annealing, that varied the grains' slide and the boundary's number of atoms. The learned PET-MAD ranked the best. r²SCAN relaxed 5 candidates, and this is the lowest that ended soundly, as the relaxation's mesh ranked them. No larger repeat was tried, and the search kept the boundary to a layer about 10 Å thick.", "tests": "These tests began from our usual meshes, which have a single layer of k-points along the normal. We tested one randomly drawn high-angle boundary in each of nine conductors, in r²SCAN. Grains about 1.7 times as thick changed the energy by at most 3%. Outside MoSi2, they changed the resistance by 4% in Cu and by under 2% in the rest. In six, 18 Å of each crystal in place of 11, and a finer sum over k-points, each changed the resistance by under 1%. MoSi2's changed by 7% with a longer slab and by 2% with a finer sum. Searches twice as long, from other seeds, changed the energy by at most 1.9% for eight boundaries in elemental metals and eight in compounds, but two of their resistances by 5 and 9%. For one boundary each in CoAl, RhAl, IrAl, NiSi and NiSi2, 22 Å of each crystal in place of 15 changed the resistance by at most 0.4%, though a crystal's potential had strayed by up to 0.5 eV. On 15 ordered grain boundaries in 11 conductors, 25 Å of each crystal in the slab changed the resistance by at most 0.5%. As a second code, SIESTA with TBtrans repeated 21 of our smaller general boundaries and faults in PBEsol, on the same structures and by the same formula. Of those, 9 had guests, and all were drawn at random. Our DFT code's whole resistance differed from SIESTA's by a median 0.9%, and by at most 19%.", "lab_check": "This method missed its lab check. As a share of what measured polycrystals show for each boundary crossed, which is itself uncertain by up to twofold, the median resistance of three to five clean general boundaries was about 110% in Al, 30% in Cu and 30% in Ni. Against less certain measurements it was about 110% in Ag, 50% in Au and 90% in Mo. In Zn the search gave too few boundaries to compare. Earlier studies by this method missed too, as real boundaries in bulk metals resisted more than the calculated ones. These energies haven't been compared with measurements.", "geometry": {"chosen": "At random, from the boundaries with unlike planes on the two sides that fit a small periodic cell, are turned by over 15° and lie over 10° from a symmetric one, leaving out those near Σ3 to Σ11. It stands for a general boundary, but isn't a draw from a real film's.", "lower grain": {"plane": "(-2 -13 5)", "along_x": "[-1 -1 -3]"}, "upper grain": {"plane": "(-3 -3 2)", "along_x": "[-1 -1 -3]"}, "disorientation_deg": 33.6, "that_smallest_equivalent_rotation's_axis_from_the_boundary's_normal_deg": 90, "sigma": 33, "largest_strain_of_either_grain_in_the_plane_percent": 0.0, "r²SCAN_lattice_constants_A": [3.305, 3.305, 3.305]}, "doubts": ["Some of these results are doubtful; see the notes after them."], "energy_J_m2": {"r²SCAN": 1.36, "PBEsol": 1.44, "RPBE": 1.25}, "resistance": {"r²SCAN": {"specific_resistance_fOhm_m2": 1.42, "conductance_per_fOhm_m2": 0.5002, "perfect_crystal's_ballistic_conductance_per_fOhm_m2": {"lower grain": 1.75, "upper grain": 1.72}, "percent_of_channels_reflected": {"lower grain": 71.4, "upper grain": 70.9}, "percent_that_must_reflect_for_want_of_a_channel_at_the_same_wavevector_of_this_cell": {"lower grain": 4.0, "upper grain": 2.0}, "change_in_the_resistance_on_every_other_k_point_percent": -0.1}, "PBEsol": {"specific_resistance_fOhm_m2": 1.31, "conductance_per_fOhm_m2": 0.534, "perfect_crystal's_ballistic_conductance_per_fOhm_m2": {"lower grain": 1.79, "upper grain": 1.76}, "percent_of_channels_reflected": {"lower grain": 70.2, "upper grain": 69.7}, "percent_that_must_reflect_for_want_of_a_channel_at_the_same_wavevector_of_this_cell": {"lower grain": 4.0, "upper grain": 3.0}, "change_in_the_resistance_on_every_other_k_point_percent": -0.5}, "LAK": {"specific_resistance_fOhm_m2": 1.58, "conductance_per_fOhm_m2": 0.4576, "perfect_crystal's_ballistic_conductance_per_fOhm_m2": {"lower grain": 1.67, "upper grain": 1.63}, "percent_of_channels_reflected": {"lower grain": 72.6, "upper grain": 72.0}, "percent_that_must_reflect_for_want_of_a_channel_at_the_same_wavevector_of_this_cell": {"lower grain": 4.0, "upper grain": 2.0}, "change_in_the_resistance_on_every_other_k_point_percent": 0.3}, "PBEsol+SOC": {"specific_resistance_fOhm_m2": 1.32, "conductance_per_fOhm_m2": 0.5301, "perfect_crystal's_ballistic_conductance_per_fOhm_m2": {"lower grain": 1.78, "upper grain": 1.75}, "percent_of_channels_reflected": {"lower grain": 70.3, "upper grain": 69.8}, "percent_that_must_reflect_for_want_of_a_channel_at_the_same_wavevector_of_this_cell": {"lower grain": 4.0, "upper grain": 3.0}, "change_in_the_resistance_on_every_other_k_point_percent": -0.5}}, "its_range_across_methods_as_percent_of_their_mean": 19.1, "resistivity_that_one_such_boundary_across_a_line_every_10_nm_would_add_uOhm_cm": {"r²SCAN": 14.2, "PBEsol": 13.1, "LAK": 15.8, "PBEsol+SOC": 13.2}, "resistance_over_that_of_a_wall_that_scatters_every_electron_at_random": {"r²SCAN": 2.5, "PBEsol": 2.3, "LAK": 2.6, "PBEsol+SOC": 2.3}, "copper_by_the_same_methods": {"of": "the same boundary", "specific_resistance_fOhm_m2": {"r²SCAN": 0.208, "PBEsol": 0.207, "LAK": 0.214}, "this_one's_over_that": {"r²SCAN": 6.8, "PBEsol": 6.3, "LAK": 7.4}}, "another_form_of_this_boundary": {"about": "In r²SCAN, the highest form on which one of the searches ended, as the relaxation's mesh ranked them.", "energy_J_m2": 1.41, "specific_resistance_fOhm_m2": 0.773}, "the_boundary": {"about": "In r²SCAN, against the perfect crystal with as many atoms. An atom is disturbed if its dozen or so nearest neighbours lie, as a root mean square, over 0.29 Å from their places on either side.", "repeat's_area_A2": 153.7, "excess_volume_A3_per_A2": 0.27, "disturbed_atoms_per_nm2": 50.8, "thickness_of_their_layer_A": 8.9, "change_in_pairs_within_3.99_A_per_nm2": {"Ta–Ta": -9.1}, "shortest_distances_A": {"Ta–Ta": {"here": 2.66, "in_the_bulk": 2.86}}, "roomiest_hole's_distance_to_its_atoms_A": {"here": 2.16, "in_the_bulk": 1.85}}, "structure": {"repeat_in_the_plane_A": [[10.9608, 0.0, 0.0], [0.0, 14.0212, 0.0]], "lower_crystal": {"fills_the_heights_below_A": -0.117, "vectors_A": [[-5.4804, 0.0, 0.0], [0.0, -14.0212, 0.0], [0.4982, 5.4527, 0.2349]], "atoms_A": [["Ta", 8.221, 7.011, 0.0]]}, "atoms_between_A": [["Ta", 8.221, 7.011, 0.0], ["Ta", 2.74, 7.011, 0.0], ["Ta", 3.246, 12.473, 0.267], ["Ta", 8.726, 12.473, 0.267], ["Ta", 9.222, 3.882, 0.443], ["Ta", 3.742, 3.882, 0.443], ["Ta", 4.246, 9.376, 0.754], ["Ta", 9.726, 9.376, 0.754], ["Ta", 10.212, 0.78, 0.957], ["Ta", 4.732, 0.78, 0.957], ["Ta", 5.234, 6.206, 1.16], ["Ta", 10.715, 6.206, 1.16], ["Ta", 5.748, 11.721, 1.454], ["Ta", 0.267, 11.721, 1.454], ["Ta", 6.249, 3.149, 1.61], ["Ta", 0.769, 3.149, 1.61], ["Ta", 1.245, 8.575, 1.879], ["Ta", 6.725, 8.575, 1.879], ["Ta", 7.221, 0.038, 2.087], ["Ta", 1.74, 0.038, 2.087], ["Ta", 7.753, 5.439, 2.277], ["Ta", 2.272, 5.439, 2.277], ["Ta", 8.222, 10.883, 2.598], ["Ta", 2.742, 10.883, 2.598], ["Ta", 3.254, 2.343, 2.806], ["Ta", 8.734, 2.343, 2.806], ["Ta", 3.775, 7.739, 3.076], ["Ta", 9.255, 7.739, 3.076], ["Ta", 4.209, 13.199, 3.374], ["Ta", 9.69, 13.199, 3.374], ["Ta", 4.729, 4.692, 3.586], ["Ta", 10.209, 4.692, 3.586], ["Ta", 10.651, 10.178, 3.767], ["Ta", 5.171, 10.178, 3.767], ["Ta", 5.636, 1.578, 3.845], ["Ta", 0.156, 1.578, 3.845], ["Ta", 6.29, 6.982, 4.102], ["Ta", 0.809, 6.982, 4.102], ["Ta", 6.953, 12.6, 4.44], ["Ta", 1.473, 12.6, 4.44], ["Ta", 7.326, 3.919, 4.589], ["Ta", 1.846, 3.919, 4.589], ["Ta", 7.66, 9.213, 4.822], ["Ta", 2.18, 9.213, 4.822], ["Ta", 2.303, 1.274, 5.519], ["Ta", 7.783, 1.274, 5.519], ["Ta", 4.765, 8.479, 6.023], ["Ta", 10.245, 8.479, 6.023], ["Ta", 4.734, 3.037, 6.035], ["Ta", 10.215, 3.037, 6.035], ["Ta", 3.378, 5.974, 6.074], ["Ta", 8.858, 5.974, 6.074], ["Ta", 4.855, 13.887, 6.089], ["Ta", 10.336, 13.887, 6.089], ["Ta", 8.987, 11.107, 6.31], ["Ta", 3.507, 11.107, 6.31], ["Ta", 0.612, 5.742, 6.482], ["Ta", 6.093, 5.742, 6.482], ["Ta", 0.712, 10.961, 6.54], ["Ta", 6.193, 10.961, 6.54], ["Ta", 2.089, 3.643, 7.353], ["Ta", 7.569, 3.643, 7.353], ["Ta", 7.565, 13.217, 7.356], ["Ta", 2.084, 13.217, 7.356], ["Ta", 1.998, 8.408, 7.502], ["Ta", 7.479, 8.408, 7.502], ["Ta", 6.113, 1.428, 8.132], ["Ta", 0.633, 1.428, 8.132], ["Ta", 3.457, 1.44, 8.437], ["Ta", 8.937, 1.44, 8.437], ["Ta", 10.275, 7.098, 8.539], ["Ta", 4.795, 7.097, 8.539], ["Ta", 10.301, 9.752, 8.623], ["Ta", 4.821, 9.752, 8.623], ["Ta", 4.772, 4.188, 8.659], ["Ta", 10.253, 4.188, 8.659], ["Ta", 4.814, 12.701, 8.704], ["Ta", 10.295, 12.701, 8.704], ["Ta", 2.195, 5.905, 9.103], ["Ta", 7.675, 5.905, 9.103], ["Ta", 2.21, 10.98, 9.151], ["Ta", 7.691, 10.98, 9.151], ["Ta", 7.113, 3.398, 10.201], ["Ta", 1.632, 3.398, 10.201], ["Ta", 7.137, 13.497, 10.235], ["Ta", 1.657, 13.497, 10.235], ["Ta", 6.881, 8.433, 10.241], ["Ta", 1.4, 8.433, 10.241], ["Ta", 10.733, 1.423, 10.866], ["Ta", 5.253, 1.423, 10.866], ["Ta", 10.934, 5.949, 10.935], ["Ta", 5.453, 5.949, 10.935], ["Ta", -0.005, 10.935, 10.972], ["Ta", 5.475, 10.935, 10.972], ["Ta", 3.995, 8.433, 11.383], ["Ta", 9.476, 8.433, 11.383], ["Ta", 3.998, 3.73, 11.534], ["Ta", 9.478, 3.73, 11.534], ["Ta", 4.01, 13.135, 11.564], ["Ta", 9.491, 13.135, 11.563], ["Ta", 8.011, 6.07, 12.153], ["Ta", 2.53, 6.07, 12.153], ["Ta", 8.03, 10.792, 12.192], ["Ta", 2.549, 10.792, 12.192], ["Ta", 2.488, 1.429, 12.261], ["Ta", 7.968, 1.429, 12.261], ["Ta", 0.983, 8.435, 12.917], ["Ta", 6.464, 8.435, 12.917], ["Ta", 0.973, 3.753, 12.97], ["Ta", 6.453, 3.753, 12.97], ["Ta", 0.98, 13.112, 13.0], ["Ta", 6.46, 13.112, 13.0], ["Ta", 10.456, 6.094, 13.661], ["Ta", 4.976, 6.094, 13.661], ["Ta", 4.981, 10.774, 13.702], ["Ta", 10.461, 10.774, 13.702], ["Ta", 4.971, 1.423, 13.733], ["Ta", 10.451, 1.423, 13.733], ["Ta", 3.483, 8.433, 14.288], ["Ta", 8.964, 8.433, 14.288], ["Ta", 3.469, 3.75, 14.353], ["Ta", 8.95, 3.75, 14.353], ["Ta", 3.472, 13.116, 14.386], ["Ta", 8.952, 13.116, 14.386], ["Ta", 2.001, 6.102, 15.022], ["Ta", 7.481, 6.102, 15.022], ["Ta", 2.006, 10.768, 15.056], ["Ta", 7.487, 10.768, 15.056], ["Ta", 7.459, 1.424, 15.106], ["Ta", 1.978, 1.424, 15.106], ["Ta", 5.969, 8.438, 15.724], ["Ta", 0.489, 8.438, 15.724], ["Ta", 5.965, 3.76, 15.775], ["Ta", 0.484, 3.76, 15.775], ["Ta", 5.964, 13.11, 15.813], ["Ta", 0.484, 13.11, 15.813], ["Ta", 4.48, 6.108, 16.427], ["Ta", 9.96, 6.108, 16.427], ["Ta", 9.954, 10.775, 16.47], ["Ta", 4.474, 10.775, 16.47], ["Ta", 9.948, 1.42, 16.514], ["Ta", 4.468, 1.42, 16.514]], "upper_crystal": {"fills_the_heights_above_A": 16.823, "vectors_A": [[0.0, -4.6737, 0.0], [5.4804, 0.0, 0.0], [-1.4947, 2.3369, 0.7046]], "atoms_A": [["Ta", 9.954, 10.775, 16.47]]}}, "notes_on_the_results": {"doubts": ["Fewer than two of the independent searches ended on a form that r²SCAN puts within 0.03 J/m² of this one, so a lower one may well exist.", "In r²SCAN another form, within 0.05 J/m² of this one, resists 46% less."]}, "run_times": ["r²SCAN relaxation of the bulk, in our DFT code (1 atoms): 7 s on one H100.", "search for the boundary's low forms, on the learned potentials NEP89, PET-MAD-XS and PET-MAD, 3 runs: 2,265 to 2,383 s each on 32 vCPUs (AMD EPYC).", "r²SCAN relaxation of a form of the boundary, in our DFT code, 5 runs (254 to 276 atoms): 30 to 35 s each on one H100.", "r²SCAN single points of the grains' perfect crystals, in our DFT code, 2 runs (1 atoms): 7 to 16 s each on one H100.", "r²SCAN single point of the bicrystal, in our DFT code, 2 runs (264 to 276 atoms): 189 to 250 s each on one H100.", "PBEsol relaxation of the bulk, in our DFT code (1 atoms): 7 s on one H100.", "PBEsol single point of the bicrystal, in our DFT code (276 atoms): 120 s on one H100.", "PBEsol single points of the grains' perfect crystals, in our DFT code (1 atoms): 12 s on one H100.", "RPBE relaxation of the bulk, in our DFT code (1 atoms): 16 s on one H100.", "RPBE single point of the bicrystal, in our DFT code (276 atoms): 131 s on one H100.", "RPBE single points of the grains' perfect crystals, in our DFT code (1 atoms): 23 s on one H100.", "r²SCAN transmission in our DFT code, 2 runs (390 to 396 atoms): 570 to 572 s each on one H100.", "PBEsol transmission in our DFT code (396 atoms): 492 s on one H100.", "LAK transmission in our DFT code (396 atoms): 1,465 s on one H100.", "transmission in our DFT code, with no result as it ran out of memory: 275 s on one H100.", "PBEsol+SOC transmission in our DFT code, in which at least one calculation stopped for want of memory: 5,624 s on 32 vCPUs (Intel Xeon).", "PBEsol+SOC transmission in our DFT code (396 atoms): 4,749 s on one H100."]}